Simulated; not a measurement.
{"property": "XPS core-level shifts at a defect", "host": "zinc-blende GaAs", "formula": "GaAs", "space_group": "F-43m", "defect": "Te on a site of As next to Zn on a site of Ga", "symbol": "Te_As–Zn_Ga(0)", "charge": 0, "series": ["Core-level shifts of Zn in zinc-blende GaAs", "Core-level shifts of Te in zinc-blende GaAs", "Core-level shifts of the host's atoms around a guest on a site of As next to Zn on a site of Ga in zinc-blende GaAs"], "method": "Every value is calculated by DFT, and not measured, in the plane-wave PAW program VASP 6.6.1. The cell has 216 sites, on a lattice from r²SCAN in our DFT code, with one mean-value k-point, a cutoff of 410 eV, a finer grid for the density than usual and the PAW files As_GW, Ga_GW, Te_GW and Zn. The start is the lowest state of this charge in an earlier search of many sites, shapes and spins, in r²SCAN and HSE06. Its relaxation is in the meta-GGA r²SCAN, as a closed shell. That state's bonds, charges and core levels are used to choose at most three atoms, within 5.5 Å of the defect. On that structure, r²SCAN, the screened hybrid HSE06 and the GGA PBEsol give each one's binding energy as the difference of two total energies (ΔSCF), without and with a whole core hole. Its electron leaves the cell, the valence electrons relax, and the atoms and the other core electrons are held. The hole has no spin, and there is no spin–orbit coupling. Such an energy holds a constant of the PAW file, so only its shift is given, from a reference in the same supercell. Our own code aligns each cell with the perfect one by its far atoms' core levels, and takes out the potential of a charged defect's images, as Kumagai and Oba's point charges (Phys. Rev. B 89, 195205) in the crystal's calculated static permittivity. Bader charges are from critic2, with the smooth valence density summed in the whole density's basins, so they can differ from all-electron ones. The warm-ups start from neutral atoms' density, which in a charged cell draws a harmless warning from VASP's mixer (BRMIX).", "definitions": "A positive shift is to a higher binding energy. It's that between two peaks of one sample, with one Fermi level, in the limit of few defects. A defect that moves the Fermi level also moves all the peaks together, which isn't counted. A charged defect's own potential is counted, with no screening by free carriers or by a nearby defect of the other sign. The initial-state part is from the Kohn–Sham core level in the ground state, and the screening part is the rest, which is negative where the electrons screen the hole better than at the reference. The final state is the one that an SCF with a closed shell reached, and there are no satellites, widths or intensities. Few atoms lie beside a dilute defect, so a shift doesn't show that its peak could be seen. A small v is a vacancy.", "lab_check": "This method missed its lab check, whose mark was a mean miss of 25%. On 36 shifts of a host's atom with one or two known bonds changed, r²SCAN's mean miss was 0.63 eV, or 56% of the measured shifts' mean size (59% in HSE06 and 52% in PBEsol). Of the 34 that were measured at 0.3 eV or more, it gave 33 the right sign and 1 almost no shift, but it gave the smaller shift of Si–H in silicon the wrong sign. All are lines of O, C, Si, Ge or As, so no metal's line was checked, and none was measured at a lone defect in a bulk crystal. They are of the same bond at a surface, at an interface or in a film, where its strain, screening and charge differ. Our shift was too large in 13 of the 14 where our defect was charged (mostly O–H), and too small in 15 of the 22 where it was neutral. On 6 shifts between two forms of a guest, mostly in heavily doped or implanted samples, r²SCAN's mean miss was 2.55 eV (89%), with every sign right. Most of that miss is from two shifts in SiO₂ between forms of opposite charge, which it made about 2.5 times too large.", "known_error": "In our tests in r²SCAN, a cell about twice as large moved 35 shifts at 16 charged defects by a mean 0.02 eV (1.5% of their mean size) and at most 0.08, and 12 shifts at 6 neutral ones by a mean 0.04 eV (6%) and at most 0.15, at a deep defect in silicon. A cutoff of 600 eV with harder PAW files for the light elements moved 20 shifts by a mean 0.01 eV (0.7%). Like atoms' core levels in the perfect cells differ by up to 0.04 eV, and mostly by under 0.01, so a shift of under 0.1 eV means little. Searching 61 defects again, with three times the random moves, found a lower state at 7 of their 183 stable charges (4%).", "notes": ["With one k-point, atoms that should be alike beside a deep defect in silicon can differ in their places and shifts, and the most shifted of them is the one given. This host's narrow gap probably gives it the same error.", "This PAW file for As freezes the shallow 3d shell that holds the hole, which can put its shifts off, above all beside O or F. "], "lines": [{"line": "Zn 2p", "atom": "Zn1", "which": "the defect's own Zn", "neighbours_in_r²SCAN": "3 As at 2.41 Å and 1 Te at 2.68 Å", "Bader_charge_in_r²SCAN_e": 0.54, "against": "the line of Zn_Ga(-1) in the same crystal", "shift_eV": {"r²SCAN": 0.47, "HSE06": 0.48, "PBEsol": 0.43}, "agreement_between_methods": "The three methods agree on the sign. They span 0.05 eV, or 11% of their mean size.", "parts_in_r²SCAN_eV": {"initial_state": 0.46, "screening": 0.01}, "alignment_and_images_included_in_r²SCAN_eV": 0.2, "reference_sites_in_r²SCAN": [{"neighbours": "4 As at 2.44 Å", "Bader_charge_e": 0.55}]}, {"line": "Te 3d", "atom": "Te2", "which": "the defect's own Te", "neighbours_in_r²SCAN": "3 Ga at 2.65 Å and 1 Zn at 2.68 Å", "Bader_charge_in_r²SCAN_e": -0.5, "against": "the line of Te_As(+1) in the same crystal", "shift_eV": {"r²SCAN": -0.44, "HSE06": -0.45, "PBEsol": -0.4}, "agreement_between_methods": "The three methods agree on the sign. They span 0.05 eV, or 12% of their mean size.", "parts_in_r²SCAN_eV": {"initial_state": -0.47, "screening": 0.03}, "alignment_and_images_included_in_r²SCAN_eV": -0.19, "reference_sites_in_r²SCAN": [{"neighbours": "4 Ga at 2.68 Å", "Bader_charge_e": -0.49}]}, {"line": "As 3d", "atom": "As4", "which": "the As whose bonds the defect changes most, or one of several such, which is on or near a site of its own, 2.4 Å from the nearest part of the defect", "neighbours_in_r²SCAN": "1 Zn at 2.41 Å and 3 Ga at 2.43 Å", "Bader_charge_in_r²SCAN_e": -0.68, "against": "the line of As in the perfect crystal", "shift_eV": {"r²SCAN": -0.26, "HSE06": -0.28, "PBEsol": -0.23}, "agreement_between_methods": "The three methods agree on the sign. They span 0.05 eV, or 19% of their mean size.", "parts_in_r²SCAN_eV": {"initial_state": -0.3, "screening": 0.04}, "alignment_and_images_included_in_r²SCAN_eV": 0.02, "reference_sites_in_r²SCAN": [{"neighbours": "4 Ga at 2.45 Å", "Bader_charge_e": -0.67}]}], "structure_in_r²SCAN": {"shape": "One Zn lies on a 4-fold site of Ga, with 3 As at 2.41 Å and 1 Te at 2.68 Å. One Te lies on a 4-fold site of As, with 3 Ga at 2.65 Å and 1 Zn at 2.68 Å. Those two atoms are 2.67 Å apart.", "largest_force_eV_per_Å": 0.02, "triplet_above_the_closed_shell_at_this_structure_and_k_point_eV": 1.53, "nearest_and_most_shifted_atoms": {"columns": "atom, x, y and z (Å from the defect's middle), Bader charge (e), and initial-state shift (eV; As 3d, Ga 2p, Te 3d and Zn 2p) from its own site in the perfect crystal, or for one of the defect's own atoms from its reference. The initial-state shifts of Ga are rough here, with the d shell frozen, which has moved them by up to 0.6 eV, or more than their size", "rows": ["Zn1 -0.772 0.772 0.773 +0.54 +0.46", "Te2 0.772 -0.771 -0.773 -0.50 -0.47", "As3 -2.071 -0.783 2.069 -0.68 -0.30", "As4 0.784 2.071 2.069 -0.68 -0.30", "As5 -2.069 2.070 -0.785 -0.68 -0.29", "Ga6 2.311 -2.310 0.747 +0.65 +0.21", "Ga7 -0.748 -2.310 -2.312 +0.65 +0.21", "Ga8 2.311 0.749 -2.312 +0.65 +0.21", "Ga9 -3.478 0.615 3.478 +0.67 -0.12", "Ga10 -3.477 3.478 0.615 +0.67 -0.11", "Ga11 -0.614 3.479 3.478 +0.67 -0.12", "Ga12 -0.667 -2.180 3.482 +0.67 -0.06", "Ga13 2.180 0.668 3.482 +0.67 -0.06", "Ga14 -3.483 -2.181 0.667 +0.67 -0.06", "Ga15 -3.483 0.668 -2.180 +0.67 -0.06", "Ga16 2.181 3.484 0.667 +0.67 -0.06"]}, "references": {"Te_As(+1)": "One Te lies on a 4-fold site of As, with 4 Ga at 2.68 Å.", "Zn_Ga(-1)": "One Zn lies on a 4-fold site of Ga, with 4 As at 2.44 Å."}, "primitive_cell_Å": ["2.8340 -2.8341 0.0000", "-2.8340 0.0000 -2.8340", "2.8340 2.8341 0.0000"], "supercell_matrix": [[3, 6, 3], [3, 0, 3], [3, 0, -3]], "nearest_image_Å": 17}, "run_times": ["r²SCAN relaxation in VASP, with core levels and a triplet's single point, 3 runs (216 atoms): 802 to 1,481 s each on 16 vCPUs (AMD EPYC).", "r²SCAN relaxation of the perfect cell in VASP, with core levels (216 atoms): 655 s on 16 vCPUs (AMD EPYC).", "r²SCAN single point in VASP, and its Bader charges in critic2, 4 runs (216 atoms): 630 to 976 s each on 16 vCPUs (AMD EPYC, Intel Xeon).", "r²SCAN single points without a core hole and with each, in VASP, from a semilocal warm-up, 4 runs (216 atoms): 895 to 2,627 s each on 16 vCPUs (AMD EPYC, Intel Xeon).", "HSE06 single point without a core hole, in VASP, from a semilocal warm-up, 4 runs (216 atoms): 1,531 to 3,029 s each on 16 vCPUs (AMD EPYC, Intel Xeon).", "HSE06 single point with a core hole, in VASP, from a semilocal warm-up, 6 runs (216 atoms): 1,898 to 2,532 s each on 16 vCPUs (AMD EPYC, Intel Xeon).", "PBEsol single points without a core hole and with each, in VASP, from a semilocal warm-up, 4 runs (216 atoms): 403 to 1,144 s each on 16 vCPUs (AMD EPYC).", "PBEsol single point without a core hole, in VASP, from a semilocal warm-up (216 atoms): 140 s on 16 vCPUs (Intel Xeon)."]}